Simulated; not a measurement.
{"series": "A molecule breaks one of a surface atom's bonds (the proton's relay: none; the surface: Ge(100)-(2×1), with one Cl on each dimer atom; the site: 1; the bond: to *Ge (a back bond); the atom's end groups: Cl₃; the atom's bonds to the solid: 1; the earlier steps: 2 × Cl₂)", "what_changes": "the etchant", "about": "These values are gathered from the members' own records, and the series may have further members that aren't given here. A pair of members is compared in the methods that have both. The methods disagree on it if two put it in opposite orders, each by more than any stated margin, and it's otherwise too close to tell if one is within that margin. Signs are counted likewise. A percentage is null where the mean size is within the margin. Agreement between methods doesn't show that they're right.", "quantities": [{"quantity": "the reaction energy, in eV", "methods_and_checks": [{"for": ["Cl₂"], "about": "Plane-wave PAW DFT on slabs in the DFT code, with no zero-point terms. A learned potential proposed the structures, r²SCAN+rVV10 converged them, and any other method is a single point on those. Where 17 saddles from the same search were set against experiments, mostly for small molecules on silicon and metals, r²SCAN+rVV10's energy from the gas was off by 0.38 eV on average (70% of their mean size), and too low in 16. Against seven measured activation energies of eliminations from silanes, halodisilanes and germanes in the gas, r²SCAN+rVV10 with zero-point terms was off by 0.18 eV on average (8%), and missed our mark on the changes between like reactions (0.28 eV off, or about 100% of their mean size). On those molecules ωB97M-V (7%) and CCSD(T) (5%) met our marks. The highest step of one atom's removal didn't predict the measured activation energies of eight whole etches of Si and SiO₂, and missed our mark. Three of those, all by halogens or their atoms, had a stage for which no path to a stable product was found, and the other five were off by 0.8 eV on average (about 80%). RPBE has no dispersion term, so can put a state that dispersion binds, as it does a large adsorbed molecule, far too high. The methods' agreement is therefore also counted without it."}, {"for": ["HCl"], "about": "Plane-wave PAW DFT on slabs in the DFT code, with no zero-point terms. A learned potential proposed the structures, r²SCAN+rVV10 converged them, and any other method is a single point on those. Where 17 saddles from the same search were set against experiments, mostly for small molecules on silicon and metals, r²SCAN+rVV10's energy from the gas was off by 0.38 eV on average (70% of their mean size), and too low in 16. Against seven measured activation energies of eliminations from silanes, halodisilanes and germanes in the gas, r²SCAN+rVV10 with zero-point terms was off by 0.18 eV on average (8%), and missed our mark on the changes between like reactions (0.28 eV off, or about 100% of their mean size). On those molecules ωB97M-V (7%) and CCSD(T) (5%) met our marks. The highest step of one atom's removal didn't predict the measured activation energies of eight whole etches of Si and SiO₂, and missed our mark. Three of those, all by halogens or their atoms, had a stage for which no path to a stable product was found, and the other five were off by 0.8 eV on average (about 80%). RPBE has no dispersion term, so can put a state that dispersion binds, as it does a large adsorbed molecule, far too high. The methods' agreement is therefore also counted without it. A value “on a cluster” is a hybrid's on the slab, corrected to the named method on a cluster that is cut from it, and so isn't independent of that hybrid's."}], "members": [{"member": "Cl₂", "note": "Its own record lists a doubt. Earlier steps left its group in a pit, and the value includes the relief of any strain there. Its layer is crowded, and the value includes that strain or its relief.", "r²SCAN+rVV10": -3.1, "HSE06-D3(BJ)": -2.92, "rev-vdW-DF2": -2.78, "RPBE": -3.9, "ωB97M-V": -3.0}, {"member": "HCl", "note": "Its own record lists a doubt. Earlier steps left its group in a pit, and the value includes the relief of any strain there. Its layer is crowded, and the value includes that strain or its relief.", "r²SCAN+rVV10": -1.44, "HSE06-D3(BJ)": -1.31, "rev-vdW-DF2": -1.23, "RPBE": -2.79, "ωB97M-V on a cluster": -1.47}], "agreement": {"margin": 0.03, "all methods but RPBE and ωB97M-V on a cluster": {"on_each_member's_sign": {"agree": 2, "disagree": 0}, "on_each_pair's_order": {"agree": 1, "disagree": 0}}, "all methods": {"on_each_member's_sign": {"agree": 2, "disagree": 0}, "on_each_pair's_order": {"agree": 1, "disagree": 0}}, "HSE06-D3(BJ) against r²SCAN+rVV10": {"on_each_member's_sign": {"agree": 2, "disagree": 0}, "on_each_pair's_order": {"agree": 1, "disagree": 0}, "mean_difference": 0.155, "mean_absolute_difference_as_percent_of_the_mean_size": 6.8, "mean_absolute_difference_in_changes_between_members_as_percent_of_their_mean_size": 3.0}, "rev-vdW-DF2 against r²SCAN+rVV10": {"on_each_member's_sign": {"agree": 2, "disagree": 0}, "on_each_pair's_order": {"agree": 1, "disagree": 0}, "mean_difference": 0.265, "mean_absolute_difference_as_percent_of_the_mean_size": 11.7, "mean_absolute_difference_in_changes_between_members_as_percent_of_their_mean_size": 6.6}, "RPBE against r²SCAN+rVV10": {"on_each_member's_sign": {"agree": 2, "disagree": 0}, "on_each_pair's_order": {"agree": 1, "disagree": 0}, "mean_difference": -1.07, "mean_absolute_difference_as_percent_of_the_mean_size": 47.4, "mean_absolute_difference_in_changes_between_members_as_percent_of_their_mean_size": 33.1}}}]}